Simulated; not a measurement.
{"formula": "AuAsTe2", "space_group": "P4/mmm", "property": "electric field gradients and quadrupole couplings", "method": {"name": "r²SCAN+rVV10", "program": "dft", "known_error": "In our tests on 74 crystals, 83 quadrupole couplings of various elements lay typically 10% from the measured ones, and within 25% four times in five, though small ones can be far off."}, "notes": ["Spin–orbit coupling is left out, which can move the gradients at and beside Au and Te. In our tests it moved some heavy elements' by next to nothing, and Bi's in Bi₂Se₃ by over half."], "caution": "Some of these results are doubtful; see the notes after them.", "structure": {"cell": {"a": 4.098, "c": 5.759}, "sites": [["Au", "1a", 0, 0, 0], ["As", "1d", 0.5, 0.5, 0.5], ["Te", "1b", 0, 0, 0.5], ["Te", "1c", 0.5, 0.5, 0]], "relaxed_in": "r²SCAN+rVV10", "starting_structure": "a calculated one from the Alexandria database"}, "values": {"sites": null}, "ground_state": {"method": "r²SCAN+rVV10", "program": "dft", "energy_above_hull_meV_per_atom": 80, "magnetic_order": "none"}, "notes_on_the_results": {"notes": ["The gradients are for atoms at rest. Vzz is the tensor's principal value of largest size, in 10²¹ V/m², and η its asymmetry. C_Q is the size of eQVzz/h, for ¹⁹⁷Au, which has spin 3/2 and Q = +547 mb (Stone, IAEA, INDC(NDS)-0833, 2021). A site's number counts its element's sites in the structure's order. None is given as a value, since a gradient at Au didn't settle.", "The gradient at Au didn't settle, since its Vzz of about +1.04 changes by 0.41 on a coarser mesh of k-points.", "Vzz at other sites: As −0.57, Te1 −9.50, Te2 +14.4. Vzz at As is unsure, since it changes much with the k-points.", "At another element's site that isn't called unsure, a coarser mesh of k-points may change the gradient by up to a quarter, or by 0.04 × 10²¹ V/m² where it is small."]}, "run_times": {"this_property": ["r²SCAN+rVV10 single point with electric field gradients, 2 runs (4 atoms, 800 eV cutoff): 22 s (3,920 k-points) and 43 s (10,108 k-points) on 16 vCPUs (Intel Xeon)."]}}